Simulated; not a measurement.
{"formula": "SiP", "space_group": "Cmc2_1", "property": "an insulator's quasiparticle gap, as photoemission measures it", "method": {"name": "G₀W₀, starting from the crystal as relaxed in r²SCAN+rVV10", "program": "dft", "settings": {"start": "PBE"}, "as_run": ["G₀W₀ from PBE, by the DFT code, on the structure that r²SCAN+rVV10 relaxed in the DFT code, with the screening's full dependence on frequency and without spin–orbit coupling or phonons."], "by_quantity": ["band gap, least direct gap: G₀W₀ from PBE"], "in_general": "One step of many-body perturbation theory corrects a starting functional's band edges for screened exchange and correlation. Excitons, phonons and spin–orbit coupling, which usually lower absorption edges, are left out. Started from r²SCAN it averaged 0.1 eV above 24 simple solids' measured gaps, and started from HSE06 0.3, scattering by 0.2. From r²SCAN, shallow filled d levels left gaps too narrow, by 1.4 eV in CuCl and 0.5 in ZnO, probably partly because our basis is incomplete. The DFT code calculates the quasiparticle levels. Our own scripts extrapolate them in plane waves and k-points, interpolate the corrections onto the crystal's denser bands, and for heavy atoms may estimate spin–orbit coupling from its effect in r²SCAN.", "caveats": ["One step of GW depends on its start. From PBE it usually leaves gaps too narrow, most with shallow filled d levels, or where it more than doubles PBE's gap."]}, "notes": ["G₀W₀ from PBE, by the DFT code, on the structure that r²SCAN+rVV10 relaxed in the DFT code, with the screening's full dependence on frequency and without spin–orbit coupling or phonons."], "caution": "Some of these results are doubtful; see the notes after them.", "structure": {"cell": {"a": 3.518, "b": 20.508, "c": 13.829}, "sites": [["Si", "4a", 0, 0.0599, 0], ["Si", "4a", 0, 0.1707, 0.0416], ["Si", "4a", 0, 0.202, 0.6129], ["Si", "4a", 0, 0.205, 0.4438], ["Si", "4a", 0, 0.4326, 0.9288], ["Si", "4a", 0, 0.4356, 0.0981], ["P", "4a", 0, 0.0004, 0.6401], ["P", "4a", 0, 0.1138, 0.3521], ["P", "4a", 0, 0.2311, 0.9018], ["P", "4a", 0, 0.3106, 0.6423], ["P", "4a", 0, 0.3444, 0.1897], ["P", "4a", 0, 0.4589, 0.3993]], "relaxed_in": "r²SCAN+rVV10", "starting_structure": "a measured one from the Crystallography Open Database"}, "values": {"band_gap_by_G₀W₀_from_PBE_in_eV": 1.94, "least_direct_gap_by_G₀W₀_from_PBE_in_eV": 2.09, "excess_of_the_least_direct_gap_over_the_band_gap_by_G₀W₀_from_PBE_in_eV": 0.15}, "notes_on_the_results": {"notes": ["Band gap by G₀W₀: 1.94 eV, indirect, from Γ to a point near k = (0.36, 0.93, 0). The least direct gap is 2.09 eV, at Γ. Here k is in the reciprocal axes of the conventional cell.", "In PBE, G₀W₀'s two edge states lie 1.25 eV apart. With bare exact exchange in place of PBE's exchange and correlation they would lie 6.5 eV apart, so screening takes back 4.6 eV. The quasiparticles' weights Z are 0.75 at the top and 0.78 at the bottom.", "Convergence: 20 k-points, with the screening and the empty bands cut off at 100 eV, give an unconverged 1.84 eV. Extrapolating the mesh, from 10 and 20 points, changes that by −0.01 eV. Extrapolating the basis, by runs with harder PAW files and cutoffs of up to 260 eV on a coarser mesh, and by a remainder that is fitted to higher cutoffs in small cells, changes it by +0.10 eV. An edge lies between the mesh's points, where the correction is interpolated. The numerical error is about ±0.06 eV, mostly from the basis."], "on_the_method": {"caveats": ["An edge lies between the mesh's points, where the correction is interpolated. The numerical error is about ±0.06 eV, mostly from the basis."], "uncertainty_of_the_calculation": {"band gap": "0.06 eV"}}}, "run_times": {"this_calculation": ["G₀W₀@PBE quasiparticle energies with their ground state, 3 runs (24 atoms): from 5.4 min (10 k-points, 1,187 bands, 100 eV screening cutoff) to 16 min (20 k-points, 1,187 bands, 100 eV screening cutoff) on 16 vCPUs (AMD EPYC), summing to 29 min.", "G₀W₀@PBE quasiparticle energies with their ground state, 2 runs (24 atoms, 3 k-points): 3.4 min (1,187 bands, 100 eV screening cutoff) and 6.9 min (1,273 bands, 105 eV screening cutoff) on 4 vCPUs (AMD EPYC).", "G₀W₀@PBE quasiparticle energies with their ground state (24 atoms, 3 k-points, 4,803 bands, 260 eV screening cutoff): 23 min on 60 vCPUs (AMD EPYC).", "r²SCAN+rVV10 single point with band energies (24 atoms, 20 k-points, bands at 7 k-points): 13 s on 4 vCPUs (AMD EPYC).", "Together these used 31 vCPU-hours."]}}